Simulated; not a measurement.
{"capacitor": "A film of polar (Pca2₁) ZrO₂ (001), 8 cation planes thick, at the polar bulk's lattice, between Mo-ended MoN(0001) electrodes", "model": "It's a periodic stack at 0 K, which starts as one domain with abrupt, coherent interfaces, though the search may move their outermost anions. One slab of the electrode joins the film's top to the next image's bottom, which shorts the capacitor. The cell's area is 26.7 Å², each plane has 2 of the film's cations, and the electrodes are strained onto it. Unless a change is named, the film starts stoichiometric, with each face ending in half of a plane of O, one for each outermost cation. Polarisation is counted from the cubic fluorite's, with every O kept between its two planes of cations.", "method": "Plane-wave PAW DFT in VASP 6.6.1 at 520 eV, with 6 irreducible k-points, Gaussian smearing of 0.15 eV and no spin. For each face the learned potential PET-MAD proposed structures, from a basin-hopping search of the registry and the outermost atoms' places, at one orientation of the electrode. Where it found several low ones, they were ranked by three DFT steps each, in a film of 6 cation planes whose middle was held as in the bulk. The whole stack's atoms and its third cell vector were then relaxed in r²SCAN+rVV10, with PET-MAD proposing the steps. Every other method is a single point on that structure. A barrier is the distance from the Fermi level to the film's band edge, extrapolated to its outermost cations along the straight line of the electrostatic potential at its middle's atoms, whose slope is the field. In a polar (001) fluorite that line is fitted with a tail from each face, which falls to 31% a plane, so its field is the one that the middle would have without the faces' distortions. r²SCAN+rVV10's edges are those of a crystal that repeats the film's middle, on a Γ-centred mesh and without spin–orbit coupling. Each other method's edges are those, moved by its difference from r²SCAN+rVV10 in the bulk. r²SCAN+rVV10, PBEsol, LDA and RPBE, whose gaps are too small, are each self-consistent in the whole stack, as is TASK, whose gap is wider. The values with HSE06's edges keep r²SCAN+rVV10's potential and Fermi level in the stack. The polarisation is the Berry phase of the crystal that repeats the middle, and the displacement field adds the electrons' response to the film's field, by PBEsol's optical permittivity. A layer's offset is null where it lacks a fifth or more of the bulk's anions. A contact is a pair within 1.2 times the sum of its covalent radii, and isn't a bond where anions lie between two metals.", "known_errors": "These ideal interfaces miss our marks against measured ones, which are rough, oxidised and full of defects. Our 52 barriers with HSE06's edges are a mean of 0.6 eV (28%) off, counting three that we couldn't calculate as wholly wrong, and their changes between electrodes 0.47 eV (94%), with 71% of signs right. In GaN the Fermi level always came out too near the valence band, by up to 1.2 eV. In our own tests, HSE06 in the whole stack differed from its edges alone by a mean of 0.15 eV, and by up to 0.7 (25%). An electrode twice as thick moved two stacks' barriers by up to 0.07 eV (3%), and Quantum ESPRESSO matched VASP's PBEsol barriers to a mean of 0.01 eV (under 1%). The barriers' changes on switching also miss our mark. Eight are a mean of 0.7 eV (130%) from measured ones, which is worse than guessing no change. SrRuO₃'s screening length on BaTiO₃ is 2.1 and 3.4 times two measured ones. An electrode twice as thick moved two stacks' changes by 0.05 eV (14 and 10%). Faces of nearly the same energy can have very different barriers, and the search can miss a lower one. Between HfO₂, Hf₀.₅Zr₀.₅O₂ and ZrO₂ on one electrode, beyond the usual shift between those films, 30% of the barriers differed by over 0.25 eV (14% of their mean), and the worst by 2.5 eV, which can reverse the change on switching. So such a difference may come from the face that was found, and not from the film or electrode.", "numerical_checks": "The relaxation took 7 DFT points, and left a largest force of 0.013 eV/Å. With the faces' tails fitted, r²SCAN+rVV10's voltage across the film, as the top's barrier less the bottom's, is 0.92 V, where a plain line gives 0.71. A single point with spin ended with moments of up to 0.28 µB, on Mo, and an energy 0.011 eV a cell lower. A finer k-mesh moves PBEsol's barriers by up to 0.018 eV (0.5% of its gap), and the voltage across the film from 0.882 to 0.875 V (by 1%). Spin moves r²SCAN+rVV10's barriers by up to 0.055 eV (1.3% of its gap), and the voltage across the film from 0.920 to 0.871 V (by 5%).", "doubts": ["The electrode is strained by up to 7.6%."], "the_film's_bulk": {"lattice": "stress-free", "atoms_in_its_cell": 12, "that_cell's_r²SCAN+rVV10_edges_A": [5.269, 5.059, 5.081], "angles_deg": [90.0, 90.0, 90.0], "gaps_eV": {"r²SCAN+rVV10": 4.39, "PBEsol": 3.83, "LDA": 3.79, "RPBE": 3.93, "TASK": 5.1, "HSE06": 5.53}, "the_polar_phase's_r²SCAN+rVV10_polarisation_across_the_film_uC_per_cm2": 54.3, "its_PBEsol_optical_permittivity": 5.43}, "the_electrodes": {"crystal": "NiAs-type MoN", "face": "Mo-ended MoN(0001)", "r²SCAN+rVV10_bulk_a_b_c_A": [2.852, 2.852, 5.681], "principal_strains_to_fit_the_film_percent": [2.4, -7.6], "atomic_planes": 9, "atoms_in_its_first_plane": {"Mo": 4}}, "on_switching": {"about": "The downward state is the upward one inverted. Each polarity has its own lowest interfaces, so these include any change in their bonding or registry, which a real electrode may not follow. The effective screening length is ε₀ times the barrier's change over the displacement field's, and is negative where that bonding outweighs the imperfect screening.", "either_electrode": {"electron_barrier_with_the_polarisation_pointing_away_less_towards_it_eV": {"r²SCAN+rVV10": -0.92, "PBEsol": -0.88, "LDA": -0.88, "RPBE": -0.89, "TASK": -0.98, "the_methods_agree_in_sign": "yes", "PBEsol_on_a_finer_k-mesh": -0.87, "r²SCAN+rVV10_with_spin": -0.87}, "r²SCAN+rVV10_effective_screening_length_A": -0.062}}, "polarised_upwards": {"outcome": "It stays polar, with 117% of the bulk's polarisation across its middle.", "between_the_outermost_cation_planes_A": 17.69, "barriers_at_the_bottom_and_top_eV": {"HSE06's edges on r²SCAN+rVV10's line-up": {"for_electrons": [1.53, 2.45], "for_holes": [4.02, 3.1]}, "r²SCAN+rVV10": {"for_electrons": [1.12, 2.04], "for_holes": [3.29, 2.37]}, "PBEsol": {"for_electrons": [0.88, 1.76], "for_holes": [2.96, 2.08]}, "LDA": {"for_electrons": [0.84, 1.72], "for_holes": [2.97, 2.09]}, "RPBE": {"for_electrons": [0.94, 1.84], "for_holes": [3.0, 2.11]}, "TASK": {"for_electrons": [1.41, 2.38], "for_holes": [3.71, 2.73]}, "PBEsol_on_a_finer_k-mesh": {"for_electrons": [0.9, 1.77], "for_holes": [2.94, 2.07]}, "r²SCAN+rVV10_with_spin": {"for_electrons": [1.12, 1.99], "for_holes": [3.29, 2.42]}}, "upward_field_in_the_film_MV_per_cm": {"r²SCAN+rVV10": 5.2, "PBEsol": 5.0, "LDA": 5.0, "RPBE": 5.0, "TASK": 5.5}, "r²SCAN+rVV10_in_the_middle": {"upward_polarisation_of_its_structure_at_no_field_uC_per_cm2": 63.6, "upward_displacement_field_uC_per_cm2": 66.1, "strain_across_the_film_percent": -0.4}, "r²SCAN+rVV10_cation_planes_from_the_bottom": {"height_A": [0.0, 2.51, 5.05, 7.59, 10.12, 12.65, 15.16, 17.69], "cations'_offset_above_their_layer's_anions_A": [null, 0.32, 0.33, 0.33, 0.34, 0.34, 0.34, null], "that_offset_in_the_bulk_A": [0.29, 0.29, 0.29, 0.29, 0.29, 0.29, 0.29, 0.29], "states_at_the_Fermi_level_per_eV_and_cation": [0.049, 0.0036, 0.00022, 1.4e-05, 4.9e-05, 0.00033, 0.0047, 0.11], "cations'_mean_Bader_charge_e": [2.49, 2.68, 2.68, 2.68, 2.68, 2.68, 2.67, 2.3]}, "r²SCAN+rVV10_interfaces": {"bottom": {"outermost_cations_to_the_electrode's_first_plane_A": 2.91, "that_plane's_buckling_A": 0.04, "outermost_non-metals'_heights_beyond_those_cations_A": {"O": [1.36, 1.37]}, "contacts_from_the_film_to_the_electrode": [{"pair": "O–Mo", "per_nm2": 22.5, "shortest_and_mean_A": [2.15, 2.2]}, {"pair": "Zr–Mo", "per_nm2": 22.5, "shortest_and_mean_A": [2.96, 3.44]}], "Bader_charge_of_the_electrode's_nearer_half_e_per_nm2": 3.37, "outermost_non-metals'_mean_Bader_charges_e": {"O": -1.26}, "search": "PET-MAD relaxed 192 structures, and DFT tried 4. In J/m² over the chosen one they had 0.00, 0.18, 0.04, 0.14 in r²SCAN+rVV10, roughly, and 0.00, 0.07, 0.08, 0.08 on PET-MAD."}, "top": {"outermost_cations_to_the_electrode's_first_plane_A": 2.61, "that_plane's_buckling_A": 0.12, "outermost_non-metals'_heights_beyond_those_cations_A": {"O": [0.48, 0.49]}, "contacts_from_the_film_to_the_electrode": [{"pair": "O–Mo", "per_nm2": 7.5, "shortest_and_mean_A": [2.09, 2.1]}, {"pair": "Zr–Mo", "per_nm2": 33.8, "shortest_and_mean_A": [2.9, 3.36]}], "Bader_charge_of_the_electrode's_nearer_half_e_per_nm2": -0.38, "outermost_non-metals'_mean_Bader_charges_e": {"O": -1.24}, "search": "PET-MAD relaxed 192 structures, and DFT tried 4. In J/m² over the chosen one they had 0.45, 0.52, 0.40, 0.00 in r²SCAN+rVV10, roughly, and -0.08, -0.03, -0.01, 0.00 on PET-MAD."}}, "r²SCAN+rVV10_structure": {"formula": "O32Zr16Mo20N16", "cell_A": [[0.0, 5.059, 0.0], [-5.269, 0.0, 0.0], [0.632, -0.958, 34.749]], "atoms_x_y_z_A": "N -2.97 1.24 -7.32; N -0.33 1.25 -7.30; N -1.65 3.78 -7.14; N -4.29 3.77 -7.14; Mo -2.99 4.79 -5.79; Mo -1.65 2.05 -5.79; Mo -0.33 4.79 -5.79; Mo -4.27 2.05 -5.78; N -0.33 3.06 -4.40; N -2.97 3.08 -4.35; N -1.66 0.54 -4.25; N -4.28 0.54 -4.22; Mo -0.36 4.64 -2.93; Mo -1.66 2.20 -2.91; Mo -4.27 2.20 -2.90; Mo -2.93 4.61 -2.89; O -1.62 3.77 -1.37; O -4.30 3.71 -1.36; Zr -2.82 2.61 0.00; Zr -0.17 4.97 0.00; O -1.90 0.91 0.64; O -4.54 1.60 0.66; O -3.88 4.02 1.20; O -1.24 3.56 1.20; Zr -2.47 4.98 2.51; Zr -5.11 2.61 2.52; O -3.31 1.64 3.16; O -0.68 0.89 3.16; O -4.03 4.00 3.75; O -1.40 3.59 3.75; Zr -2.80 2.62 5.05; Zr -0.16 4.97 5.05; O -4.59 1.65 5.68; O -1.95 0.88 5.68; O -3.87 4.01 6.29; O -1.24 3.59 6.30; Zr -2.46 4.97 7.59; Zr -5.10 2.62 7.59; O -3.30 1.66 8.20; O -0.67 0.88 8.21; O -4.02 4.01 8.83; O -1.38 3.59 8.83; Zr -2.79 2.62 10.12; Zr -0.16 4.97 10.12; O -4.60 1.67 10.72; O -1.96 0.87 10.72; O -3.87 4.01 11.37; O -1.24 3.58 11.37; Zr -2.45 4.97 12.65; Zr -5.08 2.62 12.65; O -3.27 1.69 13.21; O -0.63 0.85 13.21; O -1.36 3.57 13.91; O -4.00 4.02 13.92; Zr -2.81 2.62 15.16; Zr -0.18 4.97 15.16; O -1.99 0.84 15.65; O -4.62 1.69 15.66; O -3.94 4.02 16.50; O -1.31 3.57 16.50; Zr -5.08 2.65 17.69; Zr -2.45 4.94 17.70; O -0.89 1.05 18.17; O -3.54 1.47 18.18; Mo -1.00 1.21 20.25; Mo -3.64 1.27 20.28; Mo -2.37 3.73 20.33; Mo -4.97 3.76 20.37; N -2.33 0.30 21.64; N -4.96 0.35 21.66; N -1.01 2.78 21.73; N -3.66 2.80 21.76; Mo -2.33 3.82 23.18; Mo -1.02 1.14 23.19; Mo -3.65 1.12 23.20; Mo -4.98 3.81 23.20; N -4.97 2.12 24.54; N -2.34 2.12 24.55; N -3.66 4.64 24.69; N -1.02 4.64 24.70; Mo -3.66 1.31 26.07; Mo -1.02 1.31 26.07; Mo -2.33 3.62 26.08; Mo -4.97 3.62 26.08"}}, "run_times": ["r²SCAN+rVV10 relaxation of the film's bulk crystal in VASP (12 atoms): 608 s on 32 vCPUs (AMD EPYC).", "r²SCAN+rVV10, PBEsol, LDA, RPBE, TASK band edges of the film's bulk crystal in VASP (12 atoms): 92 s on 32 vCPUs (AMD EPYC).", "HSE06 band edges of the film's bulk crystal in VASP (12 atoms): 2,387 s on 32 vCPUs (AMD EPYC).", "r²SCAN+rVV10 Berry phases and PBEsol optical permittivity of the film's bulk crystal in VASP (12 atoms): 736 s on 32 vCPUs (AMD EPYC).", "r²SCAN+rVV10 relaxation of an electrode's bulk crystal in VASP (4 atoms): 337 s on 16 vCPUs (Intel Xeon).", "search for an interface's structure with the learned potential PET-MAD, 2 runs (60 atoms): 288 to 448 s each on 32 vCPUs (AMD EPYC).", "first relaxation of a capacitor with the learned potential PET-MAD, 8 runs (72 to 84 atoms): 11 to 18 s each on 8 vCPUs (AMD EPYC, Intel Xeon).", "r²SCAN+rVV10 relaxation of a capacitor in VASP, with steps from PET-MAD, 8 runs (72 to 84 atoms): 658 to 1,989 s each on 32 vCPUs (AMD EPYC, Intel Xeon).", "r²SCAN+rVV10 single point of a capacitor in VASP, with Bader charges by critic2 (84 atoms): 444 s on 32 vCPUs (AMD EPYC).", "PBEsol, LDA, RPBE single points of a capacitor in VASP (84 atoms): 408 s on 32 vCPUs (AMD EPYC).", "PBEsol single point of a capacitor in VASP (84 atoms): 428 s on 32 vCPUs (AMD EPYC).", "r²SCAN+rVV10 single point of a capacitor with spin in VASP (84 atoms): 1,083 s on 32 vCPUs (Intel Xeon).", "TASK single point of a capacitor in VASP (84 atoms): 566 s on 32 vCPUs (AMD EPYC).", "r²SCAN+rVV10 band edges and Berry phase of a crystal that repeats the film's middle in VASP (12 atoms): 100 s on 32 vCPUs (AMD EPYC)."]}